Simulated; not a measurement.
{"formula": "Mg(OH)2", "space_group": "P-3m1", "property": "refractive index and optical absorption", "method": {"name": "r²SCAN+rVV10 by independent particles, moved to HSE06's gap, without excitons, local fields, phonons or spin–orbit coupling", "program": "dft", "known_error": "In our tests on 54 crystals with direct gaps over 1.2 eV, it missed the refractive index measured below the gap by 3% on average, while Abbe numbers were about a quarter too high, and absorption near the edge was often only half the measured."}, "notes": ["Local fields would lower the index and the absorption most for light polarised perpendicular to its layers. In our tests on four layered semiconductors, that index less the one within the layers was 0.2 to 0.6 too high, so a large birefringence may be half the real one, and a small one many times too small or of the wrong sign.", "The onsets share the error of HSE06's gap. In our tests on 19 crystals other than halides to which it gave over 6 eV, HSE06 missed the measured gap, mostly an edge of absorption, by 0.65 eV on average, and was usually too narrow.", "The remaining notes are on the crystal's structure and ground state.", "The gap in r²SCAN+rVV10 is typically 20 to 30% too narrow, by our tests."], "caution": "The crystal's structure or ground state is in some doubt; see the notes after the results.", "structure": {"cell": {"a": 3.134, "c": 4.612}, "sites": [["Mg", "1a", 0, 0, 0], ["O", "2d", "1/3", "2/3", 0.2249], ["H", "2d", "1/3", "2/3", 0.4333]], "relaxed_in": "r²SCAN+rVV10", "starting_structure": "a measured one from the Crystallography Open Database"}, "values": {"refractive_index_at_long_wavelengths": 1.56, "electronic_permittivity": 2.43, "refractive_index_at_589_nm": 1.57, "refractive_index_at_589_nm_by_polarisation": {"across c": 1.56, "along c": 1.59}, "birefringence_at_long_wavelengths": 0.035, "birefringence_at_589_nm": 0.033, "abbe_number": 73, "onset_of_direct_absorption_at_1_per_μm_eV": 6.46, "onset_above_band_gap_eV": 0.01, "onset_of_direct_absorption_at_10_per_μm_eV": 7.21, "direct_absorption_at_589_nm_per_μm": 0, "efficiency_of_an_ideal_solar_cell_0.5_μm_thick_by_direct_absorption_percent": 0.0}, "measured": ["The measured refractive index is 1.581, for light polarised along c, on a powder (Swanson et al., NBS Circular 539, 1956).", "The measured refractive index is 1.561, for light polarised in the basal plane, on a powder (Swanson et al., NBS Circular 539, 1956).", "An index that is measured with visible or near-infrared light lies above its long-wavelength limit, and the more so the nearer the light is to the gap.", "Measured: electronic permittivity 2.5 (brucite, single crystal, along c, square of measured refractive index).", "Measured: refractive index 1.58 (brucite, at 589 nm).", "Measured: refractive index 1.559 (at 589 nm, in the basal plane).", "Measured: refractive index 1.58 (brucite, single crystal, at 589 nm, along c).", "Measured: refractive index 1.57 (at 514.5 nm, in the basal plane, immersion).", "Measured: refractive index 1.585 (brucite, at 589 nm, along c).", "Measured: refractive index 1.559 (brucite, at 589 nm).", "Measured: refractive index 1.58 (at 589 nm, along c).", "Measured: size of the birefringence 0.02 (brucite, at 589 nm, uniaxial positive).", "Measured: size of the birefringence 0.02 (brucite, single crystal, at 589 nm).", "Measured: size of the birefringence 0.021 (brucite, single crystal, at 589 nm, maximum birefringence)."], "ground_state": {"method": "r²SCAN+rVV10", "program": "dft", "energy_above_hull_meV_per_atom": 0, "magnetic_order": "none"}, "notes_on_the_results": {"notes": ["Every transition is moved up by 1.20 eV, which makes the least direct gap 6.45 eV, as in HSE06. That is also its band gap.", "The transition across r²SCAN+rVV10's least direct gap, at Γ, is allowed: its Kane energy 2|p|²/m is 5.99 eV, as a mean over polarisations (9.0 across c and 0.00 along c). That is summed over the 2 transitions within about 0.03 eV of the lowest.", "Some polarisation reaches 1 per μm at 6.45 eV, and at 7.72 eV all of them do, a spread of 1.27 eV. By axis, it is first reached at 6.45 eV across c and 7.72 eV along c.", "The remaining notes are on the crystal's structure and ground state.", "Learned potentials relaxed some other structures of this formula and put them higher, and DFT didn't calculate them, so one may still be lower."]}, "run_times": {"this_property": ["HSE06 single point (5 atoms, 144 k-points): 13 s on 16 vCPUs (Intel Xeon).", "r²SCAN+rVV10 single point with independent-particle optics, 2 runs (5 atoms, 450 k-points): 4 s (1 k-point for the optics, 9 empty bands) and 16 s (12 empty bands) on 4 vCPUs (AMD EPYC).", "Together these used 4.8 vCPU-minutes."]}}